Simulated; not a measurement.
{"formula": "CuRhSnSe4", "space_group": "Imma", "property": "band gap", "method": {"name": "HSE06, without phonons or spin–orbit coupling, but for the values that name the coupling", "program": "dft", "known_error": "In our tests on 13 compounds of Ru, Rh or Os without moments, to which it gave under 2.3 eV, HSE06's gap was always wider than the measured one, by 0.35 eV on average."}, "notes": ["HSE06's band edges were sought on its k-mesh, at points where the ground state's bands lie at or near their edges, and where its own levels pointed to a narrower gap. So a place that symmetry doesn't fix is usually taken from those bands, and is only rough.", "The change that spin–orbit coupling makes to the gap is from HSE06 made self-consistent with it.", "Coordinates of k are in the reciprocal axes of the conventional cell."], "structure": {"cell": {"a": 7.577, "b": 7.557, "c": 10.631}, "sites": [["Cu", "4e", 0, 0.25, 0.6197], ["Rh", "4a", 0, 0, 0], ["Sn", "4c", 0.25, 0.25, 0.25], ["Se", "8h", 0, 0.0025, 0.7641], ["Se", "8i", 0.2228, 0.25, 0.9994]], "relaxed_in": "r²SCAN", "starting_structure": "a guess, made by putting other elements into another crystal's structure, and relaxing or resizing it with learned potentials"}, "values": {"band_gap_eV": 0.78, "gap_type": "indirect", "valence_top_at": "near k = (0, 0.28, 0)", "conduction_bottom_at": "Γ", "least_direct_gap_eV": 0.9, "least_direct_gap_at": "Γ", "band_gap_with_spin_orbit_eV": 0.75, "least_direct_gap_with_spin_orbit_eV": 0.78}, "ground_state": {"method": "r²SCAN", "program": "dft", "energy_above_hull_meV_per_atom": 0, "band_gap_eV": 0.42, "band_gap_with_spin_orbit_eV": 0.41, "magnetic_order": "none"}, "notes_on_the_results": {"notes": ["At their nearest, the two edges' k-points lie 0.23 Å⁻¹ apart."]}, "run_times": {"this_property": ["HSE06 single point with band energies, 2 runs (14 atoms): 15 s (16 k-points, bands at 1 k-point) and 41 s (48 k-points, bands at 5 k-points) on 16 vCPUs (AMD EPYC).", "HSE06 single point (14 atoms, 48 k-points): 35 s on 16 vCPUs (AMD EPYC).", "HSE06+SOC single point with band energies (14 atoms, 16 k-points, bands at 1 k-point): 84 s on 32 vCPUs (AMD EPYC).", "Together these used 69 vCPU-minutes."]}}